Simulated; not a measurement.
{"formula": "C5H4LiNO3S", "space_group": "P-1", "property": "band gap", "method": {"name": "HSE06, without phonons or spin–orbit coupling, but for the values that name the coupling", "program": "dft"}, "notes": ["Coordinates of k are in the reciprocal axes of the conventional cell."], "structure": {"cell": {"a": 7.587, "b": 8.715, "c": 10.212, "alpha": 80.5, "beta": 72.17, "gamma": 82.03}, "sites": [["Li", "2i", 0.0505, 0.1727, 0.1116], ["Li", "2i", 0.1229, 0.3202, 0.6238], ["C", "2i", 0.2705, 0.947, 0.4072], ["C", "2i", 0.2624, 0.4303, 0.905], ["C", "2i", 0.2994, 0.798, 0.4744], ["C", "2i", 0.3935, 0.7096, 0.1], ["C", "2i", 0.4072, 0.5644, 0.1785], ["C", "2i", 0.399, 0.0525, 0.6812], ["C", "2i", 0.425, 0.0236, 0.3294], ["C", "2i", 0.4163, 0.5066, 0.825], ["C", "2i", 0.445, 0.2233, 0.9787], ["C", "2i", 0.4802, 0.7307, 0.4596], ["O", "2i", 0.0376, 0.7123, 0.196], ["O", "2i", 0.0398, 0.2631, 0.483], ["O", "2i", 0.0631, 0.7467, 0.7169], ["O", "2i", 0.1655, 0.8151, 0.9544], ["O", "2i", 0.1827, 0.5302, 0.5818], ["O", "2i", 0.171, 0.9632, 0.1346], ["N", "2i", 0.2749, 0.2912, 0.9819], ["N", "2i", 0.3714, 0.1971, 0.6175], ["H", "2i", 0.1321, 1.0021, 0.4138], ["H", "2i", 0.1237, 0.4821, 0.9059], ["H", "2i", 0.2827, 0.5099, 0.2402], ["H", "2i", 0.2756, -0.0032, 0.7435], ["H", "2i", 0.4081, 0.1409, 0.277], ["H", "2i", 0.3951, 0.6201, 0.7675], ["H", "2i", 0.4512, 0.1108, 0.0419], ["H", "2i", 0.5072, 0.6142, 0.5102], ["S", "2i", 0.1107, 0.6942, 0.5808], ["S", "2i", 0.1737, 0.8084, 0.0965]], "relaxed_in": "r²SCAN+rVV10", "starting_structure": "a measured one from the Crystallography Open Database"}, "values": {"band_gap_eV": 5.21, "gap_type": "indirect, but nearly direct", "valence_top_at": "zone-boundary point k = (0.5, 0.5, 0.5)", "conduction_bottom_at": "zone-boundary point k = (0, 0.5, 0.5)", "least_direct_gap_eV": 5.22, "least_direct_gap_at": "zone-boundary point k = (0, 0.5, 0.5)", "band_gap_with_spin_orbit_eV": 5.21}, "ground_state": {"method": "r²SCAN+rVV10", "program": "dft", "energy_above_hull_meV_per_atom": 225, "band_gap_eV": 4.35, "magnetic_order": "none"}, "notes_on_the_results": {"notes": ["Spin–orbit coupling doesn't change the gap in r²SCAN on this structure, and so is taken not to change HSE06's."], "on_the_method": {"known_error": "In our tests on crystals other than halides to which it gave 4 to 6 eV, HSE06 missed 14 measured band gaps by 0.4 eV on average, nearly always too narrow, and 28 edges of absorption by as much, either way."}}, "run_times": {"this_property": ["HSE06 single point with band energies (60 atoms, 12 k-points, bands at 6 k-points): 38 s on 32 vCPUs (AMD EPYC).", "r²SCAN single point, 2 runs (60 atoms): 11 s (18 k-points) and 27 s (75 k-points) on 16 vCPUs (AMD EPYC).", "r²SCAN single point with band energies, 3 runs (60 atoms, 18 k-points): from 18 s (bands at 15 k-points) to 45 s (bands at 52 k-points) on 16 vCPUs (AMD EPYC), summing to 1.7 min.", "r²SCAN+SOC single point with band energies (60 atoms, 18 k-points, with a search for the band edges over many further k-points): 36 s on 16 vCPUs (AMD EPYC).", "Together these used 67 vCPU-minutes.", "Of these, the runs added for a study of the band edges with spin–orbit coupling (methods run: r²SCAN, r²SCAN+SOC) used 47 vCPU-minutes.", "A calculation may also rest on runs that weren't added for it."]}}